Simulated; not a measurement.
{"formula": "Ca2PtZn4Ge3", "space_group": "P-4m2", "property": "relaxed structure and formation energy", "method": {"name": "r²SCAN", "program": "dft", "known_error": "On alloys and other crystals with few anions or none in our tests, it missed measured formation enthalpies by 0.05 eV per atom and volumes by 1.5% on average. Its competing phases and elements may have used any of our builds. Put on one zero, their energies agreed within 0.13 meV per atom in nine of ten, but about one magnetic run in fifty ended in another state."}, "notes": ["A learned potential took the relaxation's first steps, and DFT finished it. No distortion of lower symmetry was looked for, except any that an order of spins or orbitals brings, so the crystal may be unstable against one.", "The values with spin–orbit coupling rest on a further run, with no atom moved. All the others leave it out.", "The hull is built from a list of measured and predicted phases of these elements, in the same method. Most of those were relaxed by a learned potential and then loosely by DFT, which in a few left the potential's cell as it was.", "In our tests the cohesive energies of 22 transition metals missed by 0.4 eV per atom on average, and a compound carries its elements' errors in proportion.", "The states at the Fermi level are averaged over about 0.1 eV.", "A label such as Zn1 counts that element's sites, in the structure's order.", "The formation energy is relative to fcc Ca, fcc Pt, hcp Zn and diamond Ge.", "Our list of phases has no other structure of this formula, so none was compared."], "structure": {"cell": {"a": 4.135, "c": 10.842}, "sites": [["Ca", "2g", 0, 0.5, 0.2443], ["Pt", "1a", 0, 0, 0], ["Zn", "1c", 0.5, 0.5, 0.5], ["Zn", "1d", 0, 0, 0.5], ["Zn", "2g", 0, 0.5, 0.8624], ["Ge", "1b", 0.5, 0.5, 0], ["Ge", "2g", 0, 0.5, 0.638]], "relaxed_in": "r²SCAN", "before_relaxation": {"source": "a calculated one from the Alexandria database", "space_group": "P-4m2", "cell": {"a": 4.177, "c": 10.967}, "sites": [["Ca", "2g", 0, 0.5, 0.245], ["Pt", "1a", 0, 0, 0], ["Zn", "1c", 0.5, 0.5, 0.5], ["Zn", "1d", 0, 0, 0.5], ["Zn", "2g", 0, 0.5, 0.8621], ["Ge", "1b", 0.5, 0.5, 0], ["Ge", "2g", 0, 0.5, 0.6383]]}}, "values": {"formation_energy_eV_per_atom": -0.474, "energy_above_hull_meV_per_atom": 65, "cohesive_energy_eV_per_atom": 3.21, "band_gap_eV": 0.0, "states_at_fermi_level_per_eV_per_atom": 0.27, "unenhanced_sommerfeld_coefficient_mJ_per_K2_per_mol_of_atoms": 0.65, "density_g_per_cm3": 6.76, "volume_Å3_per_atom": 18.53, "magnetic_order": "none", "formation_energy_with_spin_orbit_eV_per_atom": -0.467, "band_gap_with_spin_orbit_eV": 0.0, "states_at_fermi_level_with_spin_orbit_per_eV_per_atom": 0.28, "dimensions_of_bonding": 3, "is_polar": false, "nearest_neighbours_Å": {"Zn–Ge": 2.43, "Pt–Zn": 2.55, "Ca–Zn": 3.14}, "neighbours": {"Ca": "8 Zn (4 at 3.14 and 4 at 3.46 Å), 6 Ge (4 at 3.19 and 2 at 3.36 Å) and 2 Pt at 3.36 Å", "Pt": "4 Zn at 2.55 Å, 4 Ge at 2.92 Å and 4 Ca at 3.36 Å [distorted cuboctahedron]", "Zn1 and Zn2": "4 Ge at 2.55 Å, 4 Zn at 2.92 Å and 4 Ca at 3.46 Å", "Zn3": "3 Ge (1 at 2.43 and 2 at 2.55 Å), 2 Pt at 2.55 Å and 4 Ca at 3.14 Å", "Ge1": "4 Zn at 2.55 Å, 4 Pt at 2.92 Å and 4 Ca at 3.36 Å [distorted cuboctahedron]", "Ge2": "5 Zn (1 at 2.43 and 4 at 2.55 Å) and 4 Ca at 3.19 Å"}, "lowest_mixture_of_other_formulas": [{"formula": "CaZnGe", "space_group": "P6_3/mmc", "share_of_atoms": 0.48, "formation_energy_eV_per_atom": -0.624, "structure_is_from": "the Materials Project"}, {"formula": "PtZn3", "space_group": "I4/mmm", "share_of_atoms": 0.32, "formation_energy_eV_per_atom": -0.441, "structure_is_from": "the Materials Project"}, {"formula": "Ca2PtGe3", "space_group": "P6/mmm", "share_of_atoms": 0.12, "formation_energy_eV_per_atom": -0.817, "structure_is_from": "OQMD"}, {"formula": "Ge", "share_of_atoms": 0.08}], "energy_above_that_mixture_meV_per_atom": 65}, "notes_on_the_results": {"notes": ["No lower state came from starting with parallel spins."]}, "run_times": {"relaxation_and_ground_state": ["The learned potential PET-MAD, first guess at the structure, which DFT may not use (10 atoms): 14 s on 4 vCPUs (AMD EPYC).", "r²SCAN single point, 5 runs (10 atoms): from 12 s (196 k-points, light settings) to 24 s (486 k-points) on 4 vCPUs (AMD EPYC), summing to 90 s.", "r²SCAN relaxation (10 atoms, 196 k-points, 5 steps): 25 s on 4 vCPUs (AMD EPYC).", "r²SCAN single point with band energies (10 atoms, 256 k-points, bands at 126 k-points): 13 s on 16 vCPUs (AMD EPYC).", "r²SCAN single point with density of states (10 atoms, 147 k-points, 1,176-point k-mesh for the density of states): 26 s on 4 vCPUs (AMD EPYC).", "r²SCAN+SOC single point with density of states (10 atoms, 147 k-points, 1,176-point k-mesh for the density of states): 37 s on 16 vCPUs (AMD EPYC).", "Together these used 24 vCPU-minutes."]}}